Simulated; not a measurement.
{"property": "segregation of a dopant, solute or vacancy to a planar fault", "host": "Ru", "host_structure": "hcp", "fault": "I1 stacking fault on (0 0 0 1)", "guest": "Sn on a site of Ru", "series": ["Guests on sites of Ru at the I1 stacking fault on (0 0 0 1) in hcp Ru"], "definition": "A segregation energy is that of the cell with the guest at a site, less that with it at the reference, 10.7 Å from the fault's middle. A negative one means that the fault binds the guest.", "method": "r²SCAN, with plane waves and PAW, in a fixed periodic cell of 132 sites, in which the faults lie 23 Å apart and the guest 9.4 Å from its images. The learned potential PET-MAD, which knows no charge, relaxed 15 starts, with the guest or its neighbours pushed off each site. r²SCAN relaxed every atom, from each ideal site, keeping each start's symmetry. The plane waves faded out smoothly about a cutoff of 450 eV, with Gaussian smearing of 0.2 eV, and energies are taken to zero width. It was relaxed on 4×4×1 k-points, and its energy is on 7×7×2. The DFT code's search for lower electronic states ran on each final structure, on the coarser mesh, and included magnetic ones. PBEsol and RPBE repeated the main sites as single points on r²SCAN's structures, at 360 and 360 eV. The structures were scaled by 0.996 for PBEsol and 1.011 for RPBE, which brings the pure host to that functional's own volume. There is no spin–orbit coupling, and no vibration or temperature. Neighbours are listed out to 3.22 Å, or to 1.22 times the nearest one's distance if that is more.", "known_errors": "No segregation energy has been checked directly. The changes that they imply in an intrinsic fault's energy missed their check against four measured alloys of Cu and Ag, with 5 to 10% of solute: all fell, as measured, but the median error was 75% (8 mJ/m²), and the three of Cu fell too far. Wider or longer cells, or denser k-meshes, moved the energies of ten substitutional solutes in nonmagnetic elemental metals by 0.005 eV (5%) on average, and at most by 0.02. Larger cells weren't tried in compounds. A search with three times the starts and no symmetry changed one of 13 cases drawn at random, none of them an interstitial, by over 0.01 eV. That was Ni in TiN, by 0.06, which can leave its site in several directions. A metal's expansion is an estimate, corrected by the finer mesh's stress and a guessed stiffness, and can differ by 0.05 Å from its relaxed structure's.", "doubts": ["Some of these results are doubtful; see the notes after them."], "segregation_energy_on_the_site_nearest_the_fault's_middle_eV": {"r2SCAN": -0.539, "PBEsol": -0.518, "RPBE": -0.504}, "agreement": "The methods agree on the sign. They span 0.035, or 7% of their mean size.", "sites": [{"height_ang": 0.0, "segregation_energy_eV": {"r2SCAN": -0.539, "PBEsol": -0.518, "RPBE": -0.504}, "r2SCAN": {"without_the_guest": {"stacking": "cubic", "neighbours_ang": "6 Ru at 2.673, 6 Ru at 2.704", "bader_charge_e": -0.01}, "neighbours_ang": "6 Ru at 2.736, 6 Ru at 2.804", "move_off_the_site_ang": 0.0, "bader_charge_e": 0.58, "segregation_on_the_coarser_mesh_eV": -0.543}}, {"height_ang": -2.17, "segregation_energy_eV": {"r2SCAN": -0.372, "PBEsol": -0.359, "RPBE": -0.344}, "r2SCAN": {"without_the_guest": {"stacking": "hexagonal", "neighbours_ang": "3 Ru at 2.622, 3 Ru at 2.673, 6 Ru at 2.704", "bader_charge_e": 0.0}, "neighbours_ang": "3 Ru at 2.741, 3 Ru at 2.746, 6 Ru at 2.759", "move_off_the_site_ang": 0.07, "bader_charge_e": 0.61, "segregation_on_the_coarser_mesh_eV": -0.388}}, {"height_ang": -4.28, "segregation_energy_eV": {"r2SCAN": 0.134}, "r2SCAN": {"without_the_guest": {"stacking": "hexagonal", "neighbours_ang": "3 Ru at 2.622, 3 Ru at 2.643, 6 Ru at 2.704", "bader_charge_e": 0.01}, "neighbours_ang": "3 Ru at 2.710, 3 Ru at 2.715, 6 Ru at 2.756", "move_off_the_site_ang": 0.02, "bader_charge_e": 0.65, "segregation_on_the_coarser_mesh_eV": 0.12}}, {"height_ang": -8.55, "segregation_energy_eV": {"r2SCAN": -0.068}, "r2SCAN": {"without_the_guest": {"stacking": "hexagonal", "neighbours_ang": "3 Ru at 2.641, 3 Ru at 2.649, 6 Ru at 2.704", "bader_charge_e": 0.0}, "neighbours_ang": "4 Ru at 2.722, 2 Ru at 2.725, 6 Ru at 2.761", "move_off_the_site_ang": 0.01, "bader_charge_e": 0.62, "segregation_on_the_coarser_mesh_eV": -0.102}}, {"height_ang": -10.68, "role": "the reference", "stands_at_eV": 0.0, "r2SCAN": {"without_the_guest": {"stacking": "hexagonal", "neighbours_ang": "6 Ru at 2.640, 6 Ru at 2.704", "bader_charge_e": 0.0}, "neighbours_ang": "1 Ru at 2.713, 4 Ru at 2.720, 1 Ru at 2.725, 6 Ru at 2.759", "move_off_the_site_ang": 0.01, "bader_charge_e": 0.63}}], "change_in_the_fault's_energy_for_each_percent_of_those_sites_mJ_per_m2": {"about": "It's an estimate for dilute guests spread at random, with no segregation. One part sums the energies on the 5 atomic planes of Ru nearest the fault, and is uncertain by about 8.6, from the reference alone. The other is from the fault's own stress, as each per cent changes the lattice by +0.147%, taken as alike along all axes.", "r2SCAN": -23.6, "its_parts": {"from_the_sites": -25.7, "from_the_lattice": 2.1}}, "relaxation_volume_at_the_reference_from_the_cell's_pressure_r2SCAN_ang3": 6.0, "clean_fault_r2SCAN": {"energy_mJ_per_m2": 353, "expansion_along_the_normal_ang": 0.04, "volume_for_each_site_ang3": 13.52}, "perfect_crystal_r2SCAN": {"space_group": "P6_3/mmc (194)", "unstrained_cell_to_which_the_indices_refer": {"a_ang": 2.704, "b_ang": 2.704, "c_ang": 4.263, "alpha": 90.0, "beta": 90.0, "gamma": 120.0}, "bulk_modulus_at_fixed_shape_and_sites_GPa": 338}, "structures_r2SCAN": {"about": "The atoms are those nearest the guest, in Å from it, with z along the fault's normal.", "cell_ang": [[8.113, -4.684, 0.0], [0.0, 9.368, 0.0], [-1.352, 0.781, 23.483]], "at_a_height_of_0.0_ang": ["Sn 0.000 0.000 0.000", "Ru 0.005 1.586 -2.227", "Ru 1.372 0.797 2.227", "Ru -1.372 -0.797 -2.227", "Ru -0.005 -1.586 2.227", "Ru -1.377 0.795 2.228", "Ru 1.377 -0.795 -2.228", "Ru 2.803 0.001 0.002", "Ru 1.400 -2.428 0.002", "Ru -2.803 -0.001 -0.002", "Ru -1.400 2.428 -0.002", "Ru 1.403 2.430 0.000", "Ru -1.403 -2.430 0.000", "Ru 2.694 -1.556 2.170", "Ru -2.694 1.556 -2.170", "Ru -0.003 3.119 2.170", "Ru 2.703 1.557 -2.170", "Ru -2.703 -1.557 2.170", "Ru 0.003 -3.119 -2.170", "Ru 0.006 -0.004 -4.289", "Ru -0.006 0.004 4.289", "Ru 1.346 -3.898 2.183", "Ru -1.346 3.898 -2.183", "Ru 1.356 3.900 -2.182", "Ru 2.700 3.125 2.182", "Ru -2.700 -3.125 -2.182", "Ru -1.356 -3.900 2.182", "Ru 2.708 -3.123 -2.180", "Ru 4.059 -0.784 -2.180", "Ru -4.059 0.784 2.180"], "at_the_reference": ["Sn 0.000 0.000 0.000", "Ru -1.376 0.794 2.199", "Ru 1.386 0.796 2.199", "Ru 0.003 -1.599 2.199", "Ru 1.373 0.802 -2.208", "Ru -0.008 -1.590 -2.208", "Ru -1.383 0.799 -2.208", "Ru 2.757 -0.008 -0.005", "Ru 1.385 -2.384 -0.005", "Ru 1.370 2.395 -0.005", "Ru -1.389 -2.384 -0.005", "Ru -2.760 -0.009 -0.008", "Ru -1.372 2.394 -0.008", "Ru -2.700 -1.565 2.129", "Ru 0.005 3.120 2.129", "Ru 2.698 -1.558 -2.139", "Ru 2.710 -1.565 2.130", "Ru -2.709 -1.559 -2.140", "Ru -0.004 3.125 -2.140", "Ru 0.004 -0.002 4.262", "Ru -0.010 0.006 -4.264", "Ru -4.053 0.780 2.136", "Ru -2.702 3.120 2.136", "Ru 4.053 0.785 -2.147", "Ru 1.346 -3.903 -2.147", "Ru 1.356 -3.909 2.137", "Ru -2.714 3.128 -2.147", "Ru 4.052 2.341 -0.006", "Ru -0.001 -4.680 -0.006", "Ru -4.055 2.341 -0.006"]}, "notes_on_the_results": {"doubts": ["The two farthest sites differ by 0.068 eV, or 13% of the largest energy near the fault, so the reference is that uncertain."]}, "run_times": ["r²SCAN relaxation of the perfect crystal, in the DFT code (2 atoms): 19 s on 8 vCPUs (AMD EPYC).", "r²SCAN relaxation of a fault, with single points of it and of the perfect crystal, in the DFT code (11 atoms): 214 s on 16 vCPUs (AMD EPYC).", "a search of a guest's sites and forms on the learned potential PET-MAD (132 atoms): 41 s on 16 vCPUs (Intel Xeon).", "r²SCAN runs of the wide cell without a guest, in the DFT code, 2 runs (132 atoms): 160 to 324 s each on 16 vCPUs (AMD EPYC).", "r²SCAN relaxation and single point of a guest at one site, in the DFT code, 5 runs (132 atoms): 2,033 to 2,393 s each on 16 vCPUs (AMD EPYC, Intel Xeon).", "PBEsol search for the perfect crystal's volume, in the DFT code (2 atoms): 7 s on 8 vCPUs (AMD EPYC).", "PBEsol single points on r²SCAN's structures, in the DFT code, 3 runs (132 atoms): 480 to 761 s each on 16 vCPUs (AMD EPYC).", "RPBE search for the perfect crystal's volume, in the DFT code (2 atoms): 9 s on 8 vCPUs (AMD EPYC).", "RPBE single points on r²SCAN's structures, in the DFT code, 3 runs (132 atoms): 580 to 2,116 s each on 16 vCPUs (AMD EPYC, Intel Xeon)."]}